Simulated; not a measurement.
{"formula": "KCaP3O9", "space_group": "P-6c2", "property": "infrared spectrum", "method": {"name": "r²SCAN, from the harmonic vibrations at Γ and the Born charges", "program": "dft", "known_error": "In our tests of r²SCAN on 200 measured infrared and Raman lines of 41 crystals, half of the frequencies were within 1.6% and nine in ten within 7%, soft ones worst, but no intensity was compared with a measurement."}, "notes": ["By symmetry, the optical modes are 7A1′ + 12E″, seen in Raman spectra alone; 6A2″, seen in infrared spectra alone; 15E′, seen in both Raman and infrared spectra; and 5A1″ + 9A2′, seen in neither.", "Only a few kinds of bond are examined in naming a mode's motion, so it may also stretch others.", "The lines are at their harmonic, transverse frequencies. Stability away from Γ wasn't calculated. Intensities are areas, averaged over directions and for a mole of the formula as it's written. A relative one has the largest as 100, and is null where symmetry forbids the line. Brackets give the direction of the field that is absorbed. Only the main shares of the kinetic energy are given.", "The remaining notes are on the crystal's structure and ground state.", "The gap in r²SCAN is typically 20 to 30% too narrow, by our tests."], "caution": "Some of these results are doubtful; see the notes after them.", "values": {"infrared_active_lines": 21, "strongest_line_cm-1": 1244, "its_intensity_km_per_mol": 2157, "total_intensity_km_per_mol": 8942, "highest_polar_longitudinal_frequency_cm-1": 1334, "lines": [{"frequency_cm-1": 67, "symmetry": "E″", "relative_intensity": null, "raman_active": true, "kinetic_energy": "O 84%", "motion": "bends P₃O₉ groups"}, {"frequency_cm-1": 75, "symmetry": "A2″ (∥ c)", "relative_intensity": 0, "raman_active": false, "kinetic_energy": "O 93%", "motion": "bends P₃O₉ groups"}, {"frequency_cm-1": 78, "symmetry": "A2′", "relative_intensity": null, "raman_active": false, "kinetic_energy": "K 48%, O 28%, P 16%"}, {"frequency_cm-1": 88, "symmetry": "E″", "relative_intensity": null, "raman_active": true, "kinetic_energy": "O 80%", "motion": "turns P₃O₉ groups"}, {"frequency_cm-1": 101, "symmetry": "E″", "relative_intensity": null, "raman_active": true, "kinetic_energy": "O 60%, K 27%"}, {"frequency_cm-1": 103, "symmetry": "A1″", "relative_intensity": null, "raman_active": false, "kinetic_energy": "O 94%", "motion": "bends P₃O₉ groups"}, {"frequency_cm-1": 104, "symmetry": "E′ (⊥ c)", "relative_intensity": 0, "raman_active": true, "kinetic_energy": "O 60%, P 39%", "motion": "shifts P₃O₉ groups"}, {"frequency_cm-1": 108, "symmetry": "A2″ (∥ c)", "relative_intensity": 2, "raman_active": false, "kinetic_energy": "K 80%"}, {"frequency_cm-1": 123, "symmetry": "E″", "relative_intensity": null, "raman_active": true, "kinetic_energy": "O 60%, K 27%"}, {"frequency_cm-1": 130, "symmetry": "E′ (⊥ c)", "relative_intensity": 6, "raman_active": true, "kinetic_energy": "K 87%"}, {"frequency_cm-1": 140, "symmetry": "E″", "relative_intensity": null, "raman_active": true, "kinetic_energy": "O 58%, K 30%"}, {"frequency_cm-1": 142, "symmetry": "A1″", "relative_intensity": null, "raman_active": false, "kinetic_energy": "O 68%, P 32%", "motion": "shifts P₃O₉ groups"}, {"frequency_cm-1": 148, "symmetry": "A2′", "relative_intensity": null, "raman_active": false, "kinetic_energy": "K 51%, O 31%, P 16%"}, {"frequency_cm-1": 173, "symmetry": "A1′", "relative_intensity": null, "raman_active": true, "kinetic_energy": "O 61%, P 39%", "motion": "turns P₃O₉ groups"}, {"frequency_cm-1": 217, "symmetry": "E″", "relative_intensity": null, "raman_active": true, "kinetic_energy": "Ca 69%, O 25%"}, {"frequency_cm-1": 229, "symmetry": "E′ (⊥ c)", "relative_intensity": 13, "raman_active": true, "kinetic_energy": "Ca 74%, O 18%"}, {"frequency_cm-1": 233, "symmetry": "A2″ (∥ c)", "relative_intensity": 13, "raman_active": false, "kinetic_energy": "Ca 68%, O 28%"}, {"frequency_cm-1": 282, "symmetry": "A2′", "relative_intensity": null, "raman_active": false, "kinetic_energy": "Ca 86%"}, {"frequency_cm-1": 303, "symmetry": "E′ (⊥ c)", "relative_intensity": 0, "raman_active": true, "kinetic_energy": "O 76%, P 22%", "motion": "bends P₃O₉ groups"}, {"frequency_cm-1": 307, "symmetry": "E′ (⊥ c)", "relative_intensity": 3, "raman_active": true, "kinetic_energy": "O 76%, P 21%", "motion": "bends P₃O₉ groups"}, {"frequency_cm-1": 328, "symmetry": "A2″ (∥ c)", "relative_intensity": 4, "raman_active": false, "kinetic_energy": "O 89%", "motion": "bends P₃O₉ groups"}, {"frequency_cm-1": 340, "symmetry": "A2′", "relative_intensity": null, "raman_active": false, "kinetic_energy": "O 87%", "motion": "bends P₃O₉ groups"}, {"frequency_cm-1": 346, "symmetry": "A1″", "relative_intensity": null, "raman_active": false, "kinetic_energy": "O 100%", "motion": "bends P₃O₉ groups"}, {"frequency_cm-1": 347, "symmetry": "A1′", "relative_intensity": null, "raman_active": true, "kinetic_energy": "O 88%", "motion": "bends P₃O₉ groups"}, {"frequency_cm-1": 360, "symmetry": "E″", "relative_intensity": null, "raman_active": true, "kinetic_energy": "O 91%", "motion": "bends P₃O₉ groups"}, {"frequency_cm-1": 365, "symmetry": "E″", "relative_intensity": null, "raman_active": true, "kinetic_energy": "O 85%", "motion": "bends P₃O₉ groups"}, {"frequency_cm-1": 365, "symmetry": "E′ (⊥ c)", "relative_intensity": 0, "raman_active": true, "kinetic_energy": "O 99%", "motion": "bends P₃O₉ groups"}, {"frequency_cm-1": 371, "symmetry": "E′ (⊥ c)", "relative_intensity": 12, "raman_active": true, "kinetic_energy": "O 94%", "motion": "bends P₃O₉ groups"}, {"frequency_cm-1": 474, "symmetry": "E″", "relative_intensity": null, "raman_active": true, "kinetic_energy": "O 74%, P 25%", "motion": "bends P₃O₉ groups"}, {"frequency_cm-1": 480, "symmetry": "E″", "relative_intensity": null, "raman_active": true, "kinetic_energy": "O 71%, P 25%", "motion": "bends P₃O₉ groups"}, {"frequency_cm-1": 483, "symmetry": "A2′", "relative_intensity": null, "raman_active": false, "kinetic_energy": "P 51%, O 48%", "motion": "bends P₃O₉ groups"}, {"frequency_cm-1": 489, "symmetry": "E′ (⊥ c)", "relative_intensity": 33, "raman_active": true, "kinetic_energy": "O 64%, P 36%", "motion": "bends P₃O₉ groups"}, {"frequency_cm-1": 492, "symmetry": "A1′", "relative_intensity": null, "raman_active": true, "kinetic_energy": "O 52%, P 48%", "motion": "bends P₃O₉ groups"}, {"frequency_cm-1": 494, "symmetry": "E′ (⊥ c)", "relative_intensity": 4, "raman_active": true, "kinetic_energy": "O 63%, P 35%", "motion": "bends P₃O₉ groups"}, {"frequency_cm-1": 529, "symmetry": "A2″ (∥ c)", "relative_intensity": 2, "raman_active": false, "kinetic_energy": "O 78%, P 19%", "motion": "bends P₃O₉ groups"}, {"frequency_cm-1": 538, "symmetry": "A1″", "relative_intensity": null, "raman_active": false, "kinetic_energy": "O 83%, P 17%", "motion": "bends P₃O₉ groups"}, {"frequency_cm-1": 602, "symmetry": "A2′", "relative_intensity": null, "raman_active": false, "kinetic_energy": "O 100%"}, {"frequency_cm-1": 602, "symmetry": "A1′", "relative_intensity": null, "raman_active": true, "kinetic_energy": "O 100%"}, {"frequency_cm-1": 640, "symmetry": "A1′", "relative_intensity": null, "raman_active": true, "kinetic_energy": "P 58%, O 42%", "motion": "bends P₃O₉ groups"}, {"frequency_cm-1": 644, "symmetry": "A2′", "relative_intensity": null, "raman_active": false, "kinetic_energy": "P 58%, O 40%", "motion": "bends P₃O₉ groups"}, {"frequency_cm-1": 755, "symmetry": "E′ (⊥ c)", "relative_intensity": 0, "raman_active": true, "kinetic_energy": "P 63%, O 37%", "motion": "stretches P–O"}, {"frequency_cm-1": 757, "symmetry": "E′ (⊥ c)", "relative_intensity": 39, "raman_active": true, "kinetic_energy": "P 62%, O 37%", "motion": "stretches P–O"}, {"frequency_cm-1": 920, "symmetry": "A2′", "relative_intensity": null, "raman_active": false, "kinetic_energy": "O 89%", "motion": "stretches P–O antisymmetrically"}, {"frequency_cm-1": 920, "symmetry": "A1′", "relative_intensity": null, "raman_active": true, "kinetic_energy": "O 89%", "motion": "stretches P–O antisymmetrically"}, {"frequency_cm-1": 1030, "symmetry": "E′ (⊥ c)", "relative_intensity": 58, "raman_active": true, "kinetic_energy": "O 81%, P 19%", "motion": "stretches P–O"}, {"frequency_cm-1": 1033, "symmetry": "E′ (⊥ c)", "relative_intensity": 96, "raman_active": true, "kinetic_energy": "O 81%, P 19%", "motion": "stretches P–O"}, {"frequency_cm-1": 1102, "symmetry": "E′ (⊥ c)", "relative_intensity": 25, "raman_active": true, "kinetic_energy": "O 81%, P 19%", "motion": "stretches P–O symmetrically"}, {"frequency_cm-1": 1105, "symmetry": "E′ (⊥ c)", "relative_intensity": 5, "raman_active": true, "kinetic_energy": "O 79%, P 21%", "motion": "stretches P–O symmetrically"}, {"frequency_cm-1": 1168, "symmetry": "A2′", "relative_intensity": null, "raman_active": false, "kinetic_energy": "O 69%, P 31%", "motion": "stretches P–O symmetrically"}, {"frequency_cm-1": 1172, "symmetry": "A1′", "relative_intensity": null, "raman_active": true, "kinetic_energy": "O 69%, P 31%", "motion": "stretches P–O symmetrically"}, {"frequency_cm-1": 1237, "symmetry": "E″", "relative_intensity": null, "raman_active": true, "kinetic_energy": "O 56%, P 44%", "motion": "stretches P–O antisymmetrically"}, {"frequency_cm-1": 1243, "symmetry": "E″", "relative_intensity": null, "raman_active": true, "kinetic_energy": "O 55%, P 45%", "motion": "stretches P–O antisymmetrically"}, {"frequency_cm-1": 1244, "symmetry": "A2″ (∥ c)", "relative_intensity": 100, "raman_active": false, "kinetic_energy": "O 54%, P 45%", "motion": "stretches P–O antisymmetrically"}, {"frequency_cm-1": 1336, "symmetry": "A1″", "relative_intensity": null, "raman_active": false, "kinetic_energy": "O 55%, P 45%", "motion": "stretches P–O antisymmetrically"}]}, "structure": {"cell": {"a": 6.813, "c": 10.429}, "sites": [["K", "2a", 0, 0, 0], ["Ca", "2c", "1/3", "2/3", 0], ["P", "6k", 0.4352, 0.0641, 0.25], ["O", "6k", 0.4402, 0.3016, 0.25], ["O", "12l", 0.0541, 0.3845, 0.1275]], "relaxed_in": "r²SCAN", "starting_structure": "a measured one from the Crystallography Open Database"}, "ground_state": {"method": "r²SCAN", "program": "dft", "energy_above_hull_meV_per_atom": 1, "magnetic_order": "none"}, "notes_on_the_results": {"notes": ["The second strongest line, at 1033 cm⁻¹, is 96% as strong as the strongest, so a small error could make them change places.", "The Born charges, as means over directions and each element's atoms, are 1.22 for K, 2.52 for Ca, 3.42 for P and −1.56 for O. A line's dipole needn't follow from the mean Born charges, since their principal values run from −3.15 to −0.78 for O."]}, "run_times": {"this_property": ["r²SCAN DFPT Γ-point phonons, permittivity and Born charges with their ground state (28 atoms, 48 k-points, further k-points of its own for the field's response): 70 s on 16 vCPUs (AMD EPYC)."]}}